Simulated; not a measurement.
{"formula": "Ba2MgSnTe5", "space_group": "Cmc2_1", "property": "electric field gradients and quadrupole couplings", "method": {"name": "r²SCAN+rVV10", "program": "dft", "known_error": "In our tests on 74 crystals, 83 quadrupole couplings of various elements lay typically 10% from the measured ones, and within 25% four times in five, though small ones can be far off."}, "notes": ["The gradients are for atoms at rest. Vzz is the tensor's principal value of largest size. A coupling is the size of eQVzz/h, for the isotope's tabulated quadrupole moment Q (Stone, IAEA, INDC(NDS)-0833, 2021). A site's number counts its element's sites in the structure's order.", "Spin–orbit coupling is left out, which can move the gradients at and beside Sn and Te. In our tests it moved some heavy elements' by next to nothing, and Bi's in Bi₂Se₃ by over half."], "caution": "Some of these results are doubtful; see the notes after them.", "values": {"sites": {"Ba1": {"Vzz_1e21_V_per_m2": 6.74, "asymmetry": 0.38, "isotope": "137Ba", "quadrupole_coupling_size_MHz": 38.4, "highest_NQR_line_MHz": 19.7}, "Ba2": {"Vzz_1e21_V_per_m2": -1.57, "asymmetry": 0.55, "isotope": "137Ba", "quadrupole_coupling_size_MHz": 8.96, "highest_NQR_line_MHz": 4.7}, "Mg": {"Vzz_1e21_V_per_m2": 0.99, "asymmetry": 0.41, "Vzz_axis": "at 63° to its shortest bond (to Te)", "isotope": "25Mg", "quadrupole_coupling_size_MHz": 4.77, "highest_NQR_line_MHz": 1.39}, "Sn": {"Vzz_1e21_V_per_m2": 4.15, "asymmetry": 0.62}, "Te1": {"Vzz_1e21_V_per_m2": -59.6, "asymmetry": 0.37}, "Te2": {"Vzz_1e21_V_per_m2": 8.49, "asymmetry": 0.74}, "Te3": {"Vzz_1e21_V_per_m2": 51.0, "asymmetry": 0.21}, "Te4": {"Vzz_1e21_V_per_m2": 10.4, "asymmetry": 0.87}, "Te5": {"Vzz_1e21_V_per_m2": 52.5, "asymmetry": 0.1}}}, "structure": {"cell": {"a": 4.453, "b": 21.295, "c": 13.623}, "sites": [["Ba", "4a", 0, 0.1249, 0], ["Ba", "4a", 0, 0.1272, 0.3769], ["Mg", "4a", 0, 0.2284, 0.7241], ["Sn", "4a", 0, 0.4329, 0.1375], ["Te", "4a", 0, 0.0356, 0.7571], ["Te", "4a", 0, 0.2913, 0.3568], ["Te", "4a", 0, 0.3113, 0.0696], ["Te", "4a", 0, 0.3566, 0.6895], ["Te", "4a", 0, 0.4959, 0.9615]], "relaxed_in": "r²SCAN+rVV10", "starting_structure": "a calculated one from the Alexandria database"}, "ground_state": {"method": "r²SCAN+rVV10", "program": "dft", "energy_above_hull_meV_per_atom": 38, "magnetic_order": "none"}, "notes_on_the_results": {"notes": ["Where the asymmetry is near 1, Vzz's sign and axis say little.", "The remaining notes are on the crystal's structure and ground state.", "In r²SCAN+rVV10, a gap as narrow as this crystal's is often half the real one, or less.", "Spin–orbit coupling takes the ground state's density of states at the Fermi level from 0.00 to 0.04 per eV per atom."]}, "run_times": {"this_property": ["r²SCAN+rVV10 single point with electric field gradients (18 atoms, 81 k-points): 25 s on 16 vCPUs (AMD EPYC)."]}}